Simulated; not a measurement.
{"formula": "TlCrGe2Br8", "space_group": "P-3", "property": "refractive index and optical absorption", "method": {"name": "r²SCAN+U+rVV10 by independent particles, moved to HSE06's gap, without excitons, local fields, phonons or spin–orbit coupling", "program": "dft", "known_error": "We have no test on magnets, and in our tests on 54 other crystals with direct gaps over 1.2 eV, it missed the refractive index measured below the gap by 3% on average."}, "notes": ["In a magnet one shift for all transitions is crude, and those within an ion's own shell, which colour many such crystals, are missing. If p, d or f levels of Tl form a band edge, spin–orbit coupling mixes them, which can brighten a weak or forbidden transition, though not one that parity forbids.", "The onsets share the error of HSE06's gap. In our tests on 44 magnetic insulators of 3d metals, HSE06 missed the measured gap, mostly an edge of absorption, by 0.7 eV on average, and was usually too wide.", "Coordinates of k are in the reciprocal axes of the conventional cell.", "The remaining notes are on the crystal's structure and ground state.", "In our tests on five chlorides and bromides, the gap in r²SCAN with a U was up to 1.5 eV too narrow.", "r²SCAN+U+rVV10 can choose the wrong magnetic order, or give one to a crystal that really has none."], "caution": "The crystal's structure or ground state is in some doubt; see the notes after the results.", "values": {"refractive_index_at_long_wavelengths": 2.24, "electronic_permittivity": 5.03, "refractive_index_at_589_nm": 2.39, "refractive_index_at_589_nm_by_polarisation": {"across c": 2.39, "along c": 2.37}, "birefringence_at_long_wavelengths": 0.003, "birefringence_at_589_nm": 0.018, "abbe_number": null, "onset_of_direct_absorption_at_1_per_μm_eV": 2.59, "onset_above_band_gap_eV": 0.22, "onset_of_direct_absorption_at_10_per_μm_eV": 3.65, "direct_absorption_at_589_nm_per_μm": 0, "efficiency_of_an_ideal_solar_cell_0.5_μm_thick_by_direct_absorption_percent": 9.5}, "structure": {"cell": {"a": 6.888, "c": 8.49}, "sites": [["Tl", "1a", 0, 0, 0], ["Cr", "1b", 0, 0, 0.5], ["Ge", "2d", "1/3", "2/3", 0.3322], ["Br", "2d", "1/3", "2/3", 0.0485], ["Br", "6g", 0.0716, 0.3249, 0.6731]], "relaxed_in": "r²SCAN+U+rVV10 (U = 1 eV on Cr)", "starting_structure": "a calculated one from the Alexandria database"}, "ground_state": {"method": "r²SCAN+U+rVV10", "program": "dft", "energy_above_hull_meV_per_atom": 41, "magnetic_order": "ferromagnetic", "kind_of_order_is_decided_in_this_method": false}, "notes_on_the_results": {"notes": ["Every transition is moved up by 0.76 eV, which makes the least direct gap 2.58 eV, as in HSE06. The band gap in HSE06 is 2.37 eV, and without phonons nothing is absorbed between the two.", "The transition across r²SCAN+U+rVV10's least direct gap, at a point near k = (0.3, −0.18, 0.34), is weak: its Kane energy 2|p|²/m is 0.03 eV, as a mean over polarisations (0.05 across c and 0.00 along c). The first transition at that point whose mean Kane energy is 1 eV or more lies 1.68 eV higher.", "Up to 10 eV, the mean ε₂, smoothed by 0.1 eV, has peaks of 0.72 at 2.9 eV, 6.7 at 4.8 eV and 6.8 at 6.3 eV.", "The mean index rises by 0.1998 from 656 to 486 nm, for an Abbe number of 6.9, which doesn't count, since the crystal absorbs at or near those wavelengths.", "Sunlight (AM1.5G) offers 8.0 mA/cm² above the band gap of 2.37 eV, of which a film 500 nm thick on a mirror, with no reflection at its front, absorbs 5.0 by direct transitions. With only the radiative loss of a perfect absorber with that gap, a film's efficiency would be 9.5%.", "The remaining notes are on the crystal's structure and ground state.", "The magnetic order is undecided, since the lowest states are too close to rank with confidence."]}, "run_times": {"this_property": ["HSE06 single point with band energies (12 atoms, 18 k-points, bands at 4 k-points, spin-polarised): 68 s on 16 vCPUs (Intel Xeon).", "r²SCAN+U+rVV10 single point with independent-particle optics (12 atoms, 150 k-points, 75-point k-mesh for the optics, 124 bands, k·p interpolation between the k-points, spin-polarised): 35 s on 16 vCPUs (Intel Xeon).", "r²SCAN+U+rVV10 single point with independent-particle optics (12 atoms, 150 k-points, 1 k-point for the optics, 28 empty bands, spin-polarised): 52 s on 16 vCPUs (Intel Xeon).", "Together these used 41 vCPU-minutes."]}}